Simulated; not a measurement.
{"formula": "MnP2O7", "space_group": "P-1", "property": "relaxed structure and formation energy", "method": {"name": "r²SCAN+U (U = 1.7 eV on Mn)", "program": "dft", "known_error": "On oxides and halides with a U in our tests, it missed measured formation enthalpies by 0.03 eV per atom and volumes by 1% on average. Its competing phases and elements may have used any of our builds. Put on one zero, their energies agreed within 0.13 meV per atom in nine of ten, but about one magnetic run in fifty ended in another state."}, "notes": ["A learned potential took the relaxation's first steps, and DFT finished it. No distortion of lower symmetry was looked for, except any that an order of spins or orbitals brings, so the crystal may be unstable against one.", "The hull is built from a list of measured and predicted phases of these elements, in the same method. Most of those were relaxed by a learned potential and then loosely by DFT, which in a few left the potential's cell as it was.", "The energies of the metals with a U, and of O₂, F₂ and Cl₂, each have a shift that is fitted to measured formation enthalpies.", "A label such as Mn1 counts that element's sites, in the structure's order.", "The formation energy is relative to Mn's fitted energy, black P (measured enthalpies usually start from red P or else from white P, which lies higher) and O₂'s fitted energy.", "The relaxed crystal is itself among the listed phases, one from the Materials Project.", "Its gap is called direct or indirect in the zone of the magnetic cell, which is twice as large as the crystal's primitive cell and folds its bands.", "In our tests on oxides, the gap in r²SCAN with a U missed measured ones by 0.5 eV on average, and was about as often too wide as too narrow.", "r²SCAN+U can choose the wrong magnetic order, or give one to a crystal that really has none."], "values": {"formation_energy_eV_per_atom": -2.249, "energy_above_hull_meV_per_atom": 0, "band_gap_eV": 1.93, "gap_is_direct": false, "least_direct_gap_eV": 2.02, "density_g_per_cm3": 3.22, "volume_Å3_per_atom": 11.82, "magnetic_order": "antiferromagnetic", "kind_of_order_is_decided_in_this_method": true, "net_moment_μB_per_formula_unit": 0.0, "dimensions_of_bonding": 3, "is_polar": false, "nearest_neighbours_Å": {"P–O": 1.51, "Mn–O": 1.87}, "neighbours": {"Mn1 and Mn2": "6 O at 1.87 to 1.89 Å [MnO₆ octahedron]", "P1 and P2": "4 O at 1.51 to 1.60 Å", "O1, O2, O4, O5, O6 and O7": "1 P at 1.51 to 1.53 Å and 1 Mn at 1.87 to 1.89 Å (P–O–Mn 128 to 145°)", "O3": "2 P at 1.59 and 1.60 Å (126° apart)"}, "lowest_mixture_of_other_formulas": [{"formula": "MnP3O9", "space_group": "Pccn", "share_of_atoms": 0.65, "formation_energy_eV_per_atom": -2.347, "structure_is_from": "the Materials Project"}, {"formula": "MnPO4", "space_group": "P2_1/c", "share_of_atoms": 0.3, "formation_energy_eV_per_atom": -2.34, "structure_is_by_analogy": true}, {"formula": "O2", "share_of_atoms": 0.05}], "energy_above_that_mixture_meV_per_atom": -22}, "structure": {"cell": {"a": 4.684, "b": 6.744, "c": 7.778, "alpha": 91.31, "beta": 92.82, "gamma": 105.45}, "sites": [["Mn", "1a", 0, 0, 0], ["Mn", "1h", 0.5, 0.5, 0.5], ["P", "2i", 0.0229, 0.6378, 0.2616], ["P", "2i", 0.3886, 0.7544, 0.8109], ["O", "2i", 0.1231, 0.8289, 0.1579], ["O", "2i", 0.1452, 0.3331, 0.5816], ["O", "2i", 0.1929, 0.534, 0.864], ["O", "2i", 0.2045, 0.9081, 0.8236], ["O", "2i", 0.2954, 0.5626, 0.3047], ["O", "2i", 0.3448, 0.2093, 0.0618], ["O", "2i", 0.4548, 0.7344, 0.622]], "relaxed_in": "r²SCAN+U (U = 1.7 eV on Mn)", "before_relaxation": {"source": "a calculated one from the Materials Project", "space_group": "P-1", "cell": {"a": 4.678, "b": 6.733, "c": 7.755, "alpha": 91.35, "beta": 92.95, "gamma": 105.46}, "sites": [["Mn", "1a", 0, 0, 0], ["Mn", "1h", 0.5, 0.5, 0.5], ["P", "2i", 0.0222, 0.6387, 0.2619], ["P", "2i", 0.3877, 0.7535, 0.8115], ["O", "2i", 0.1217, 0.8299, 0.1588], ["O", "2i", 0.1467, 0.3326, 0.5817], ["O", "2i", 0.1937, 0.5328, 0.864], ["O", "2i", 0.2023, 0.9059, 0.8245], ["O", "2i", 0.2933, 0.5626, 0.3055], ["O", "2i", 0.3456, 0.2085, 0.0609], ["O", "2i", 0.4539, 0.7332, 0.6226]]}}, "notes_on_the_results": {"notes": ["Through its 6 O, each Mn shares corners with 6 P. Through its 4 O, each P shares corners with 3 Mn and 1 P (P–O–P 126°).", "Another structure of this formula, one from the Materials Project in space group P2_1/c, is level with the crystal, and its volume is about 2% smaller.", "Another structure of this formula, one from the Materials Project in space group P2_1, lies 10 meV per atom above the crystal.", "Occupations of the d shells' natural orbitals, out of 1 for each spin, with U = 1.7 eV on Mn: Mn1, majority 0.99 × 3, 0.45, 0.44 and minority 0.31, 0.30, 0.15, 0.12, 0.11; Mn2, majority 0.99 × 3, 0.46, 0.45 and minority 0.31, 0.30, 0.14, 0.13, 0.11."]}, "run_times": {"relaxation_and_ground_state": ["The learned potential PET-OMat, first guess at the structure, which DFT may not use (20 atoms): 8 s on 4 vCPUs (Intel Xeon).", "r²SCAN+U single point, 20 runs (spin-polarised): from 7 s (20 atoms, 48 k-points, light settings) to 37 s (40 atoms, 96 k-points) on 16 vCPUs (AMD EPYC), summing to 4.6 min.", "r²SCAN+U single point (20 atoms, 48 k-points, light settings): 16 s on 4 vCPUs (AMD EPYC).", "r²SCAN+U relaxation (20 atoms, 48 k-points, spin-polarised, 7 steps): 12 s on 16 vCPUs (AMD EPYC).", "r²SCAN+U single point with band energies, 2 runs (40 atoms, 96 k-points, spin-polarised): 33 s (bands at 22 k-points) and 60 s (bands at 86 k-points) on 16 vCPUs (AMD EPYC).", "Together these used 1.7 vCPU-hours."]}}